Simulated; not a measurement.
{"series": "Guests making the same hops into vacancies of amorphous W₅₀Si₂₀N₃₀, in which only the guest changes", "guest": "Si", "host": "amorphous W₅₀Si₂₀N₃₀", "what": "One Si atom on a site of W, hopping into a vacancy of that site's element beside it. A real glass needn't diffuse by vacancies, which can close up, above all when it's warm.", "method": "Plane-wave PAW DFT in our DFT code, in neutral cells at the host's own lattice, with a Gaussian smearing of 0.1 eV and no vibrational terms. r²SCAN relaxed the atoms to about 0.025 eV/Å, and ran climbing-image elastic bands to 0.06, at the one k-point (¼, ¼, ¼) and without the program's default test that a top has only one unstable direction. Its energies are single points with a search for lower electronic states, on a shifted 2×2×2 mesh, with a smooth cutoff centred on 510 eV, and are extrapolated to no smearing. PBEsol and RPBE have the same structures, scaled to the host's volume in that functional, with no relaxation or search of their own, so a very low barrier can come out negative. They start from r²SCAN's state, or for a foreign guest from V to Ni afresh, with a moment on it.", "search": "The learned potential PET-MAD-S 1.6 tried 24 random vacancies, each with up to three of its nearest like atoms. 24 stayed open at both ends of a hop with a barrier, and each took its easiest such hop. r²SCAN ran 12 of them for the host's own atom, and these are among those that it confirmed. So they aren't a fair sample of all its sites, and probably favour that atom over a guest. A guest starts from that atom's band. The potential also relaxed three bowed paths for it, and r²SCAN ran the lowest that went another way, if that was about as low. Other neighbours' hops, and the vacancy's way back round the guest, weren't tried.", "definitions": "The substitution energy is that of exchanging a host atom for the guest, with both elements as reservoirs. It and the binding count from any lower state to which the host relaxed once its atom was put back (host_settled_by_eV). A vacancy's formation energy is against its own element too. The binding is positive where the guest makes the vacancy cheaper to form. The barrier is the path's top over its start. The activation over the host's own atom is the guest's barrier, less that atom's on the same hop and less the binding. An element's reference is its crystal, relaxed in each functional: diamond-type Si; body-centred cubic W. A rate is (kT/h) exp(−barrier/kT), with that prefactor assumed, for a guest that is already at the start. It ignores the hop back, and so is no rate of diffusion. Neighbours lie within 0.45 Å of the sum of the two covalent radii. Charges and volumes are Bader's, and are null where the program warned of unstable basins at or beside the guest, and for Be, whose charges proved erratic. Moments are Hirshfeld's, and in a host that is otherwise no magnet a small one on the cell alone may be an artefact. atoms_near lists those within 3.6 Å of the guest, by their x, y and z from it in Å. band is at the one k-point, and gives each image's distance of the guest from its start in Å, and its energy in eV. Of the other bands, an unfinished one was usually stopped as too high, so its top is no saddle, and one to no well ends under 0.05 eV below its top. band's_warnings are the program's own codes. estimated_change_at_a_relaxed_volume_eV comes from the pressures and the bulk modulus, and isn't included in any value.", "lab_check": "This sort of host hasn't been checked. In metallic glasses, changes between guests in the main method's mean activation over the host's own atom missed those in measured activation energies of diffusion by 105% of their size.", "known_errors": "Sites differ, and one guest's barriers in one host scatter by a median 60% of their mean. A missed path leaves a barrier too high. Twice as many bowed paths from another seed moved 48 barriers by a mean of 0.000 eV (0.0% of their mean size). Going from the one k-point to the mesh moved 1309 barriers of voids and vacancies by a mean of 0.05 eV (5% of their mean size), and a 3×3×3 mesh then moved 16 voids' barriers by a mean of 0.02 eV (1% of their mean size). VASP's r²SCAN, on the same structures, differed from 23 barriers by a mean of 0.005 eV (0.5% of their mean size). The test of a top's order left 13 voids' barriers unchanged, 12 of them in metallic glasses. Three more, in trial cells of nitrides, gave no comparison, as the repeat found a lower start. No larger cell was tried.", "note": "These cells have only 0.4 to 0.9 N beside each Si, against 2.2 to 3.2 in our W–Si–N glasses with more N. So fast a quench may leave too few Si–N bonds, and the effect on these values is untested.", "the_host": {"cells": "3 periodic cells with no surface, chosen from four or five for a low energy and no strong Bragg peak, though so small a cell can be partly ordered or demixed. Learned potentials quenched them from the melt (NEP89, under 1 GPa, at about 8 and 30 K/ps; PET-MAD-S 1.6 at about 200 K/ps), with springs to keep hot anions from pairing. The learned PET-MAD-S 1.6 annealed each briefly and kept whichever of 340 or more local disturbances, swaps of unlike atoms among them, lowered it, and r²SCAN relaxed it to about zero stress. Such a glass can still settle further, and a deposited film can be more porous, less pure or crystalline.", "atoms_in_a_cell": {"N": 33, "Si": 22, "W": 55}, "in_r²SCAN_without_spin": {"density_g_cm3": 13.04, "one_cell's_rough_bulk_modulus_GPa": 250, "states_at_the_Fermi_level_per_eV_and_atom": 0.35, "mean_Bader_charges_e": {"N": -1.6, "Si": 0.22, "W": 0.87}}}, "over_the_hops": {"on_W_sites": {"substitution_energy_eV": {"count": 4, "mean": {"r²SCAN": 0.37, "PBEsol": 0.33, "RPBE": 0.34}, "r²SCAN's_range": [-0.48, 1.12], "r²SCAN's_standard_error": 0.33, "methods'_agreement_beyond_0.05_eV": {"on_each_member's_sign": {"agree": 4, "disagree": 0}, "on_each_pair's_order": {"agree": 5, "disagree": 1}}}, "activation_over_the_host's_own_atom_eV": {"count": 2, "mean": {"r²SCAN": -1.1, "PBEsol": -1.14, "RPBE": -0.98}, "r²SCAN's_range": [-1.59, -0.6], "r²SCAN's_standard_error": 0.5, "methods'_agreement_beyond_0.05_eV": {"on_each_member's_sign": {"agree": 2, "disagree": 0}, "on_each_pair's_order": {"agree": 1, "disagree": 0}}}}}, "hops": [{"hop": 1, "cell": 1, "between_sites_of": "W", "no_binding": "The guest's places with and without the vacancy are 2.0 Å apart, so the difference between two sites would count as binding.", "doubts": ["At the start, the guest lies over 1 Å from its place in the hop of the host's own atom."], "substitution_energy_eV": {"r²SCAN": 0.25, "PBEsol": 0.37, "RPBE": 0.12}, "barrier_of_the_host's_own_atom_eV": {"r²SCAN": 0.62, "PBEsol": 0.72, "RPBE": 0.6}, "vacancy's_formation_energy_with_no_guest_eV": {"r²SCAN": 0.87, "PBEsol": 1.11, "RPBE": 0.58}, "in_r²SCAN": {"with_no_vacancy": {"distance_from_the_site_Å": 0.5, "neighbours": {"N": {"count": 2, "shortest_Å": 1.79, "mean_Å": 1.8}, "Si": {"count": 1, "shortest_Å": 2.47, "mean_Å": 2.47}, "W": {"count": 4, "shortest_Å": 2.43, "mean_Å": 2.72}}, "charge_e": 1.39, "volume_Å³": 9.9, "moment_μB": 0.0}, "at_the_start": {"neighbours": {"N": {"count": 2, "shortest_Å": 1.74, "mean_Å": 1.85}, "W": {"count": 4, "shortest_Å": 2.48, "mean_Å": 2.61}}, "charge_e": 1.22, "volume_Å³": 13.2, "moment_μB": 0.0}, "at_the_top": {"neighbours": {"N": {"count": 1, "shortest_Å": 1.76, "mean_Å": 1.76}, "W": {"count": 5, "shortest_Å": 2.64, "mean_Å": 2.82}}, "charge_e": 0.81, "volume_Å³": 16.4, "moment_μB": 0.0}, "moving_most_across_the_top": "the guest", "at_the_end": {"neighbours": {"N": {"count": 2, "shortest_Å": 1.77, "mean_Å": 1.79}, "W": {"count": 3, "shortest_Å": 2.58, "mean_Å": 2.85}}, "charge_e": 1.58, "volume_Å³": 11.4, "moment_μB": 0.0}, "jump_Å": 1.61, "neighbours_left_behind": 4, "other_atoms_that_moved_over_1_Å": [], "band": [[0.0, 0.0], [0.6, 0.29], [1.1, -0.01], [1.2, -0.08], [1.4, 0.02], [1.6, -0.28], [1.6, -0.08]], "band's_warnings": ["neb_end_point"], "other_bands'_tops_eV": ["0.33"], "moved_with_spin": false, "rise_in_the_cell's_pressure_from_start_to_top_GPa": -0.39, "estimated_change_at_a_relaxed_volume_eV": {"barrier": 0.0}}}, {"hop": 2, "cell": 2, "between_sites_of": "W", "substitution_energy_eV": {"r²SCAN": 0.57, "PBEsol": 0.31, "RPBE": 0.46}, "activation_over_the_host's_own_atom_eV": {"r²SCAN": -0.6, "PBEsol": -0.49, "RPBE": -0.58}, "barrier_of_the_host's_own_atom_eV": {"r²SCAN": 2.16, "PBEsol": 1.92, "RPBE": 2.09}, "vacancy's_formation_energy_with_no_guest_eV": {"r²SCAN": 1.07, "PBEsol": 1.34, "RPBE": 0.92}, "in_r²SCAN": {"with_no_vacancy": {"distance_from_the_site_Å": 0.3, "neighbours": {"N": {"count": 1, "shortest_Å": 1.81, "mean_Å": 1.81}, "Si": {"count": 3, "shortest_Å": 2.56, "mean_Å": 2.61}, "W": {"count": 5, "shortest_Å": 2.5, "mean_Å": 2.83}}, "charge_e": 0.55, "volume_Å³": 12.0, "moment_μB": 0.0}, "at_the_start": {"neighbours": {"N": {"count": 1, "shortest_Å": 1.79, "mean_Å": 1.79}, "Si": {"count": 3, "shortest_Å": 2.61, "mean_Å": 2.63}, "W": {"count": 4, "shortest_Å": 2.52, "mean_Å": 2.73}}, "charge_e": 0.61, "volume_Å³": 12.4, "moment_μB": 0.0}, "at_the_top": {"neighbours": {"N": {"count": 1, "shortest_Å": 1.78, "mean_Å": 1.78}, "Si": {"count": 2, "shortest_Å": 2.4, "mean_Å": 2.42}, "W": {"count": 3, "shortest_Å": 2.5, "mean_Å": 2.75}}, "charge_e": 0.89, "volume_Å³": 12.4, "moment_μB": 0.0, "atoms_near": "N 1.67 0.09 0.63; Si -0.31 -1.99 -1.30; Si -1.58 0.07 1.86; W -1.99 1.46 -0.37; N -1.53 0.67 -2.21; W -2.38 -1.45 0.12; Si 2.76 -0.21 -0.76; Si -0.71 2.24 1.76; W 1.66 2.21 1.04; W 0.00 3.30 -0.63; Si -0.65 -3.10 1.31; N 2.70 -2.02 -0.87"}, "moving_most_across_the_top": "Si, 2.4 Å from the guest", "jump_Å": 3.7, "neighbours_left_behind": 8, "other_atoms_that_moved_over_1_Å": ["Si 2.1"], "band": [[0.0, 0.0], [0.3, 0.25], [1.0, 1.38], [1.4, 1.9], [1.9, 1.85], [2.7, 1.44], [3.5, 0.62], [3.6, 0.26], [3.7, 0.2], [3.8, 0.48], [3.7, 0.51]], "band's_warnings": ["neb_end_point"], "other_bands'_tops_eV": ["1.90"], "moved_with_spin": false, "rise_in_the_cell's_pressure_from_start_to_top_GPa": -0.49, "estimated_change_at_a_relaxed_volume_eV": {"barrier": -0.02}}, "notes_on_the_results": {"doubts": ["At the end, a host atom lies over 1 Å from its place in the hop of the host's own atom."]}}, {"hop": 3, "cell": 2, "between_sites_of": "W", "no_binding": "The guest's places with and without the vacancy are 1.0 Å apart, so the difference between two sites might count as binding.", "doubts": ["Some of these results are doubtful; see the notes after them."], "substitution_energy_eV": {"r²SCAN": -0.48, "PBEsol": -0.28, "RPBE": -0.23}, "barrier_of_the_host's_own_atom_eV": {"r²SCAN": 0.49, "PBEsol": 0.6, "RPBE": 0.44}, "in_r²SCAN": {"with_no_vacancy": {"distance_from_the_site_Å": 0.4, "neighbours": {"N": {"count": 4, "shortest_Å": 1.73, "mean_Å": 1.76}, "W": {"count": 5, "shortest_Å": 2.75, "mean_Å": 2.98}}, "charge_e": 3.12, "volume_Å³": 3.5, "moment_μB": 0.0}, "at_the_start": {"neighbours": {"N": {"count": 3, "shortest_Å": 1.7}, "W": {"count": 3, "shortest_Å": 2.51, "mean_Å": 2.66}}, "charge_e": 2.33, "volume_Å³": 7.0, "moment_μB": 0.0, "atoms_near": "N 1.56 -0.58 -0.34; N -0.88 1.49 -0.30; N -0.81 -1.41 -0.74; W -1.46 1.07 1.74; W -1.43 -1.90 1.27; W 0.94 -2.56 -0.46; N 0.20 0.65 -3.01; W -0.99 -0.99 -2.95; W 0.13 3.30 0.15; N 0.84 -2.07 -2.50; Si 2.31 2.28 1.04; Si -3.43 -0.32 0.15; W -2.87 2.04 -0.42"}, "at_the_top": {"neighbours": {"N": {"count": 2, "shortest_Å": 1.7, "mean_Å": 1.96}, "Si": {"count": 1, "shortest_Å": 2.52, "mean_Å": 2.52}, "W": {"count": 3, "shortest_Å": 2.44, "mean_Å": 2.78}}, "charge_e": 1.19, "volume_Å³": 11.6, "moment_μB": 0.0}, "moving_most_across_the_top": "the guest", "at_the_end": {"neighbours": {"N": {"count": 1, "shortest_Å": 1.72, "mean_Å": 1.72}, "W": {"count": 4, "shortest_Å": 2.47, "mean_Å": 2.56}}, "charge_e": 0.73, "volume_Å³": 13.2, "moment_μB": 0.0}, "jump_Å": 1.42, "neighbours_left_behind": 2, "other_atoms_that_moved_over_1_Å": ["Si 1.5"], "band": [[0.0, 0.0], [0.3, 0.4], [0.7, 0.37], [1.1, 0.5], [1.4, 0.12], [1.4, 0.0], [1.4, -0.06], [1.4, 0.19], [1.4, 0.14], [1.4, 0.09], [1.4, 0.02]], "band's_warnings": ["neb_end_point"], "other_bands'_tops_eV": ["1.02 (unfinished)"], "moved_with_spin": false, "rise_in_the_cell's_pressure_from_start_to_top_GPa": -0.24, "estimated_change_at_a_relaxed_volume_eV": {"barrier": -0.01}}, "notes_on_the_results": {"doubts": ["At the start, a host atom lies over 1 Å from its place in the hop of the host's own atom."]}}, {"hop": 4, "cell": 3, "between_sites_of": "W", "doubts": ["Some of these results are doubtful; see the notes after them."], "substitution_energy_eV": {"r²SCAN": 1.12, "PBEsol": 0.94, "RPBE": 0.99}, "activation_over_the_host's_own_atom_eV": {"r²SCAN": -1.59, "PBEsol": -1.79, "RPBE": -1.39}, "barrier_of_the_host's_own_atom_eV": {"r²SCAN": 1.58, "PBEsol": 1.82, "RPBE": 1.44}, "vacancy's_formation_energy_with_no_guest_eV": {"PBEsol": 1.72, "RPBE": 1.43}, "in_r²SCAN": {"with_no_vacancy": {"distance_from_the_site_Å": 0.3, "neighbours": {"N": {"count": 1, "shortest_Å": 1.81, "mean_Å": 1.81}, "Si": {"count": 2, "shortest_Å": 2.42, "mean_Å": 2.46}, "W": {"count": 6, "shortest_Å": 2.62, "mean_Å": 2.95}}, "charge_e": 0.74, "volume_Å³": 12.0, "moment_μB": 0.0}, "at_the_start": {"neighbours": {"N": {"count": 1, "shortest_Å": 1.86, "mean_Å": 1.86}, "Si": {"count": 3, "shortest_Å": 2.4, "mean_Å": 2.51}, "W": {"count": 3, "shortest_Å": 2.7, "mean_Å": 2.79}}, "charge_e": 0.58, "volume_Å³": 13.9, "moment_μB": 0.0}, "at_the_top": {"neighbours": {"N": {"count": 1, "shortest_Å": 2.15, "mean_Å": 2.15}, "Si": {"count": 2, "shortest_Å": 2.37, "mean_Å": 2.46}, "W": {"count": 3, "shortest_Å": 2.71, "mean_Å": 2.72}}, "charge_e": 0.29, "volume_Å³": 15.3, "moment_μB": 0.0}, "moving_most_across_the_top": "the guest", "at_the_end": {"neighbours": {"N": {"count": 1, "shortest_Å": 1.86, "mean_Å": 1.86}, "Si": {"count": 1, "shortest_Å": 2.42, "mean_Å": 2.42}, "W": {"count": 5, "shortest_Å": 2.52, "mean_Å": 2.72}}, "charge_e": 0.51, "volume_Å³": 14.4, "moment_μB": 0.0}, "jump_Å": 2.54, "neighbours_left_behind": 5, "other_atoms_that_moved_over_1_Å": [], "band": [[0.0, 0.0], [0.1, 0.02], [0.4, 0.07], [0.7, -0.28], [1.2, -0.97], [1.5, -1.18], [1.6, -1.19], [1.6, -1.2], [1.9, -0.91], [2.3, -0.68], [2.5, -0.84]], "band's_warnings": ["neb_end_point"], "moved_with_spin": false, "rise_in_the_cell's_pressure_from_start_to_top_GPa": -0.07, "estimated_change_at_a_relaxed_volume_eV": {"barrier": 0.0}}, "notes_on_the_results": {"doubts": ["Between its ends the band dips 0.4 eV below both, so the barrier isn't that of leaving the lowest state on the way.", "At the end, a host atom lies over 1 Å from its place in the hop of the host's own atom."]}}], "run_times": ["r²SCAN relaxations and elastic bands in our DFT code, for a hop into a vacancy, 4 runs (109 atoms): 31 to 70 s each on one H200.", "searches for lower electronic states, and single points in r²SCAN, PBEsol and RPBE, in our DFT code, 4 runs (109 atoms): 2,200 to 2,543 s each on 16 vCPUs (AMD EPYC).", "a search for paths on the learned potential PET-MAD-S 1.6, 4 runs (109 atoms): 446 to 732 s each on 4 vCPUs (AMD EPYC, Intel Xeon).", "r²SCAN relaxations and elastic bands in our DFT code, for a hop into a vacancy, 4 runs (109 atoms): 35 to 77 s each on one H100.", "searches for lower electronic states, and single points in r²SCAN, PBEsol and RPBE, in our DFT code, 8 runs (109 to 110 atoms): 29 to 81 s each on one H100.", "r²SCAN relaxations in our DFT code, of a guest on the host's site, 4 runs (110 atoms): 162 to 234 s each on 8 vCPUs (AMD EPYC).", "r²SCAN relaxation of an element's crystal in our DFT code, 2 runs (1 to 2 atoms): 6 to 9 s each on 8 vCPUs (AMD EPYC).", "PBEsol relaxation of an element's crystal in our DFT code, 2 runs (1 to 2 atoms): 5 to 7 s each on 8 vCPUs (AMD EPYC).", "RPBE relaxation of an element's crystal in our DFT code, 2 runs (1 to 2 atoms): 6 to 8 s each on 8 vCPUs (AMD EPYC).", "searches for lower electronic states, and single points in r²SCAN, PBEsol and RPBE, in our DFT code, 3 runs (110 atoms): 29 to 40 s each on one H200."]}